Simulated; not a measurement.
{"formula": "Sr2FePdO6", "space_group": "R-3", "property": "relaxed structure and formation energy", "method": {"name": "r²SCAN+U (U = 2.5 eV on Fe)", "program": "dft", "known_error": "On oxides and halides with a U in our tests, it missed measured formation enthalpies by 0.03 eV per atom and volumes by 1% on average. Its competing phases and elements may have used any of our builds. Put on one zero, their energies agreed within 0.13 meV per atom in nine of ten, but about one magnetic run in fifty ended in another state."}, "notes": ["A learned potential took the relaxation's first steps, and DFT finished it. No distortion of lower symmetry was looked for, except any that an order of spins or orbitals brings, so the crystal may be unstable against one.", "The hull is built from a list of measured and predicted phases of these elements, in the same method. Most of those were relaxed by a learned potential and then loosely by DFT, which in a few left the potential's cell as it was.", "The energies of the metals with a U, and of O₂, F₂ and Cl₂, each have a shift that is fitted to measured formation enthalpies.", "The states at the Fermi level are averaged over about 0.1 eV.", "Our list of phases has no other structure of this formula, so none was compared.", "r²SCAN+U can choose the wrong magnetic order, or give one to a crystal that really has none."], "caution": "Some of these results are doubtful; see the notes after them.", "structure": {"cell": {"a": 5.573, "c": 13.441}, "sites": [["Sr", "6c", 0, 0, 0.2501], ["Fe", "3a", 0, 0, 0], ["Pd", "3b", 0, 0, 0.5], ["O", "18f", 0.0013, 0.4569, 0.7493]], "relaxed_in": "r²SCAN+U (U = 2.5 eV on Fe)", "before_relaxation": {"source": "a calculated one from the Alexandria database", "space_group": "R-3", "cell": {"a": 5.664, "c": 13.604}, "sites": [["Sr", "6c", 0, 0, 0.25], ["Fe", "3a", 0, 0, 0], ["Pd", "3b", 0, 0, 0.5], ["O", "18f", 0.0005, 0.4476, 0.7496]]}}, "values": {"formation_energy_eV_per_atom": -1.94, "energy_above_hull_meV_per_atom": 37, "band_gap_eV": 0.0, "states_at_fermi_level_per_eV_per_atom": 0.45, "unenhanced_sommerfeld_coefficient_mJ_per_K2_per_mol_of_atoms": 1.06, "density_g_per_cm3": 5.97, "volume_Å3_per_atom": 12.05, "magnetic_order": "ferrimagnetic", "kind_of_order_is_decided_in_this_method": true, "net_moment_μB_per_formula_unit": 1.0, "dimensions_of_bonding": 3, "is_polar": false, "nearest_neighbours_Å": {"Fe–O": 1.97, "Pd–O": 1.99, "Sr–O": 2.54}, "neighbours": {"Sr": "12 O at 2.54 to 3.03 Å [SrO₁₂ cuboctahedron]", "Fe": "6 O at 1.97 Å [FeO₆ octahedron]", "Pd": "6 O at 1.99 Å [PdO₆ octahedron]", "O": "1 Fe at 1.97 Å, 1 Pd at 1.99 Å (Fe–O–Pd 166°) and 4 Sr at 2.54 to 3.03 Å"}, "shortest_distances_of_other_pairs_Å": {"Sr–Pd": 3.36, "Sr–Fe": 3.36, "Sr–Sr": 3.92, "Fe–Pd": 3.92}, "lowest_mixture_of_other_formulas": [{"formula": "Sr4Fe3O10", "space_group": "I4/mmm", "share_of_atoms": 0.567, "formation_energy_eV_per_atom": -2.356, "structure_is_from": "Alexandria"}, {"formula": "Sr2Pd3O8", "space_group": "C2/m", "share_of_atoms": 0.433, "formation_energy_eV_per_atom": -1.48, "structure_is_from": "Alexandria"}], "energy_above_that_mixture_meV_per_atom": 37}, "notes_on_the_results": {"notes": ["Through its 12 O, Sr shares faces with 6 Sr, 4 Fe and 4 Pd, and corners with 12 Sr. Through its 6 O, Fe shares faces with 8 Sr, and corners with 6 Pd. Through its 6 O, Pd shares faces with 8 Sr, and corners with 6 Fe.", "The formation energy is relative to fcc Sr (ferromagnetic in r²SCAN, unlike the real metal; the moments lower that metal by about 8 meV per Sr atom), Fe's fitted energy, fcc Pd (ferromagnetic in r²SCAN, unlike the real metal; the moments lower that metal by about 10 meV per Pd atom) and O₂'s fitted energy.", "The relaxed crystal is itself among the listed phases, one from Alexandria.", "In its magnetic order, a distortion shifts atoms by up to 0.02 Å, which is averaged out in the structure that is given.", "Occupations of the d shells' natural orbitals, out of 1 for each spin, with U = 2.5 eV on Fe: Fe, majority 1.00 × 3, 0.94 × 2 and minority 0.26 × 2, 0.14 × 3.", "The electrons with a U may settle in several states, and this is the lowest that a search found in this cell.", "The crystal comes out as a metal with its U, which suits insulators: a U favours moments, and an order of charges or orbitals that would open a gap can be missed."]}, "run_times": {"relaxation_and_ground_state": ["The learned potential PET-OMat, first guess at the structure, which DFT may not use (10 atoms): 11 s on 4 vCPUs (Intel Xeon).", "r²SCAN+U single point, 8 runs: from 7 s (10 atoms, 6×6×6 k-mesh, light settings) to 20 s (10 atoms, 6×6×6 k-mesh, spin-polarised, light settings) on 4 vCPUs, summing to 82 s.", "r²SCAN+U single point, 13 runs (spin-polarised): from 8 s (10 atoms, 162 k-points, light settings) to 76 s (20 atoms, 392 k-points) on 16 vCPUs, summing to 4.8 min.", "r²SCAN+U search for the lowest filling of the orbitals, 2 runs (spin-polarised, light settings): 9 s (10 atoms, 3×3×3 k-mesh) and 15 s (20 atoms, 16 k-points) on 4 vCPUs.", "r²SCAN+U relaxation, 3 runs (spin-polarised): from 16 s (10 atoms, 7×7×7 k-mesh, 6 steps) to 3.7 min (20 atoms, 392 k-points, 9 steps) on 16 vCPUs, summing to 4.4 min.", "r²SCAN+U single point (10 atoms, 6×6×6 k-mesh, spin-polarised, light settings): 23 s on 4 vCPUs (AMD EPYC).", "r²SCAN+U single point, 2 runs (10 atoms, 162 k-points, spin-polarised, light settings): 17 to 18 s each on 16 vCPUs (AMD EPYC).", "r²SCAN+U single point with band energies, 2 runs (20 atoms, 392 k-points, spin-polarised): 18 s (bands at 23 k-points) and 32 s (bands at 148 k-points) on 16 vCPUs (AMD EPYC).", "Together these used 3.0 vCPU-hours."]}}